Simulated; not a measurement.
{"material": "amorphous SiO₂/largely crystalline HfO₂ with an oxide layer of 75% Zr and 25% Al", "family": "dipole layers between amorphous silica and largely crystalline hafnia", "design": {"dopant": "Zr", "codopant": "Al", "share": 25}, "added_cations_1e14_per_cm2": {"Al": 1.81, "Zr": 5.44}, "method": "Learned potentials made this structure. NEP89 quenched the two films, and PET-MAD relaxed them, and then, with every mass set to 25 u, melted the middle of the stack at 5000 K, held it at 3200 K for 4.5 ps, cooled it to 1400 K in 9 ps and then to 100 K, and relaxed it. r²SCAN at 500 eV (PAW, Γ point, dipole correction) then relaxed it for up to 12 steps, towards 0.12 eV/Å. Atoms tagged 0 stayed where the potentials put them, and those tagged 2 moved as one body. The undoped stacks' and crystalline oxides' values were calculated beforehand in the DFT code, with the same PAW files. A threshold shift is the vacuum step of a blank, which is the same stack with a layer of HfO₂, less this stack's.", "check_against_measurements": "This method missed its check: for six elements, differences between mean shifts were 0.32 V off, where 0.25 was allowed and predicting no change gives 0.44. That supports a large change's direction, and not its size. The other quantities are unchecked. Measured with Al alone, in other stacks: +40 mV for each 10¹⁴/cm² (Suarez-Segovia et al., IEEE Electron Device Letters), and +0.12 V for 0.56 nm of its oxide (Zheng et al., IEEE Transactions on Electron Devices, 2022). No measured shift was compared for Zr.", "limits": "There is no silicon channel, gate metal or fixed charge, and the layer was put at the interface by hand. The potentials have no explicit long-range electrostatics. PET-MAD's energies favour large dipoles more than r²SCAN's do, so it probably exaggerates differences between layers. The slab's free faces can set its gap. The melt's height is fixed by an assumed volume for each oxide, which the added thickness mostly repeats.", "note": "This is one small glass. Its step scatters from glass to glass by 0.6 to 1.2 V, depending on the layer, so only the mean of many is a prediction. A state's shares are as the DFT code divides it among the atoms, and another division would give other shares.", "zero_of_the_shifts": "The blank only adds HfO₂ to HfO₂, which should shift nothing, yet its vacuum step lies 0.26 ± 0.05 V from that of the stack with no layer, for an unknown cause. So the zero of these shifts is unsure by about that much, and those from the blank were mostly more negative than the measured ones. This layer's mean shift is negative from the blank and positive from the stack with no layer, so the calculation doesn't show which way it moves a threshold.", "threshold_shift_of_all_cells_V": {"mean": -0.049, "standard_error": 0.066, "cells": 128, "mean_from_the_stack_with_no_layer": 0.216}, "r2SCAN": {"vacuum_step_hafnia_less_silica_eV": -1.072, "slab_gap_eV": 4.075, "highest_filled_state_shares": {"O": 0.94, "Si": 0.01, "Hf": 0.04, "Zr": 0.01, "Al": 0.0}, "lowest_empty_state_shares": {"O": 0.39, "Si": 0.0, "Hf": 0.55, "Zr": 0.06, "Al": 0.0}, "threshold_shift_V": 0.525, "largest_force_left_eV_per_angstrom": 0.101, "dopants": {"Al": {"effective_coordination_number": 3.92, "oxygen_bond_angstrom": 1.773, "share_of_its_oxygens_on_Si": 0.38, "share_of_its_oxygens_on_Hf": 0.62}, "Zr": {"effective_coordination_number": 5.11, "oxygen_bond_angstrom": 2.064, "share_of_its_oxygens_on_Si": 0.31, "share_of_its_oxygens_on_Hf": 0.62}}, "Si_O_Si_bridges": 40, "oxygens_on_one_Si": 16, "O_O_bonds": 0}, "structure_from_the_learned_potentials": {"cell_angstrom": [10.5, 10.5, 29.0], "elements": "O O Si Si O O O O O Si O O O Si Si Si O O Si O Si O O Si O Si O Si O O O O O O O Si Si O Si O Si Si Si O O O Si Si O Si O O O O Si O O Si O O O O O O Si O O O O O Si O Hf O O O O Hf Hf Hf O O O O O Hf O Hf O Hf O O O O Hf Hf O O Hf O O O Hf Hf Hf O O O O Hf O O Hf O O Hf Hf O O O O O O O O Hf O Hf O O O O Hf O O O Hf Hf O Hf O O Hf O Zr O Zr O O O O O O O O Zr O Zr O O O O O Al Zr Al Zr", "tags": "01011100010100111110101100111011011000000010000101000001101110110101001122121222111121212111222212121112122211222112112212211112111212212221121211111111111111111111111", "positions_angstrom": [[4.548, 9.423, 6.346], [9.859, 3.564, 9.359], [1.286, 8.733, 8.955], [0.742, 2.827, 9.77], [0.555, 1.936, 13.962], [3.632, 0.523, 10.589], [8.358, 1.677, 8.517], [8.595, 7.397, 7.81], [8.01, 4.345, 7.622], [4.475, 6.768, 10.29], [7.079, 8.586, 5.857], [0.704, 2.064, 11.213], [4.397, 6.359, 8.733], [4.321, 5.8, 7.237], [2.836, 7.009, 19.148], [0.512, 2.864, 12.644], [9.002, 8.489, 10.401], [5.045, 7.596, 15.529], [5.464, 8.93, 16.34], [0.946, 1.65, 8.499], [9.311, 7.293, 9.301], [2.76, 8.645, 8.268], [5.97, 1.189, 9.749], [5.664, 3.467, 12.106], [8.089, 6.135, 5.63], [7.242, 4.876, 6.277], [7.418, 6.833, 16.377], [4.442, 1.731, 9.846], [1.701, 0.226, 16.03], [6.336, 0.711, 5.375], [3.968, 8.285, 10.613], [3.625, 5.645, 11.104], [6.229, 2.314, 7.414], [3.641, 1.798, 17.917], [9.626, 3.674, 12.637], [0.662, 1.818, 6.888], [0.393, 9.435, 6.281], [3.767, 2.085, 8.348], [6.037, 2.273, 5.816], [2.039, 2.406, 6.312], [8.977, 3.139, 8.086], [6.831, 1.205, 8.414], [3.049, 9.567, 11.003], [0.237, 0.528, 5.982], [6.647, 10.227, 7.794], [4.456, 2.57, 5.676], [3.451, 2.866, 6.931], [8.772, 8.432, 12.057], [1.895, 8.942, 5.839], [2.124, 5.124, 11.477], [9.952, 2.892, 6.803], [6.951, 3.549, 5.305], [3.434, 4.455, 7.213], [9.718, 8.455, 5.687], [8.378, 7.651, 6.222], [4.68, 2.985, 10.857], [1.66, 4.185, 10.174], [3.227, 8.516, 6.694], [7.856, 9.657, 12.626], [1.469, 6.469, 12.102], [1.718, 8.477, 14.639], [3.613, 6.975, 6.366], [6.575, 2.26, 12.804], [6.036, 6.739, 10.658], [6.135, 9.835, 6.296], [8.554, 6.004, 10.0], [0.512, 7.299, 9.132], [5.048, 10.063, 13.777], [0.296, 9.447, 7.894], [5.799, 5.492, 6.671], [7.389, 6.016, 11.169], [1.557, 9.454, 10.344], [1.526, 0.032, 22.166], [5.361, 8.787, 21.686], [10.274, 6.939, 16.067], [0.157, 0.036, 23.638], [1.403, 6.908, 19.912], [9.363, 1.782, 23.266], [1.525, 7.033, 22.164], [9.363, 8.781, 23.268], [9.675, 3.874, 15.569], [9.197, 3.542, 19.815], [4.05, 7.011, 20.248], [1.144, 1.761, 18.011], [5.406, 7.036, 23.644], [0.279, 8.825, 15.998], [8.218, 0.032, 23.694], [5.068, 5.238, 19.627], [2.638, 1.782, 21.882], [2.501, 3.565, 18.102], [3.902, 0.038, 19.614], [1.847, 3.233, 16.086], [0.158, 7.035, 23.639], [8.217, 3.533, 23.693], [4.11, 8.781, 23.269], [6.774, 7.033, 22.17], [6.543, 6.995, 19.955], [0.11, 5.288, 21.681], [0.261, 1.934, 16.001], [7.886, 1.783, 21.882], [3.292, 5.631, 18.39], [6.885, 4.528, 11.665], [10.35, 5.269, 19.553], [1.525, 3.533, 22.165], [5.043, 8.873, 19.674], [8.217, 7.032, 23.695], [5.406, 0.034, 23.643], [7.886, 5.284, 21.881], [1.186, 0.049, 19.98], [5.115, 1.694, 19.457], [7.888, 8.782, 21.882], [5.406, 3.534, 23.645], [4.11, 5.282, 23.271], [6.204, 5.079, 17.912], [1.311, 3.578, 19.949], [4.111, 1.781, 23.271], [10.166, 9.031, 19.512], [9.382, 7.108, 19.631], [0.111, 8.787, 21.682], [5.36, 5.287, 21.687], [0.804, 4.901, 17.806], [0.157, 3.534, 23.637], [2.965, 3.533, 23.693], [5.956, 8.54, 17.882], [6.722, 9.912, 15.86], [10.386, 1.835, 19.568], [6.519, 3.56, 20.031], [6.775, 0.032, 22.171], [6.353, 10.472, 20.052], [8.676, 8.895, 17.932], [9.171, 2.141, 17.594], [2.966, 0.032, 23.693], [7.736, 7.137, 18.248], [0.11, 1.787, 21.68], [2.639, 8.783, 21.878], [9.117, 0.279, 19.398], [9.362, 5.282, 23.267], [6.774, 3.533, 22.17], [5.359, 1.788, 21.687], [5.825, 5.751, 15.886], [0.851, 9.068, 17.888], [2.965, 7.032, 23.692], [2.52, 0.02, 18.031], [2.638, 5.283, 21.88], [3.186, 10.179, 14.549], [4.036, 3.523, 19.61], [3.248, 3.507, 14.534], [8.015, 6.979, 12.328], [3.454, 1.618, 14.311], [6.607, 1.781, 18.004], [8.844, 5.274, 17.953], [10.167, 8.505, 12.854], [4.665, 4.088, 13.193], [2.61, 9.362, 12.561], [6.95, 4.714, 14.678], [6.803, 0.348, 13.801], [7.906, 1.67, 15.01], [8.228, 3.406, 14.085], [4.101, 9.857, 16.451], [9.635, 0.03, 16.031], [4.212, 4.463, 15.977], [1.854, 3.961, 12.731], [3.201, 8.431, 18.475], [1.331, 8.033, 12.932], [8.076, 0.311, 17.328], [10.066, 5.297, 16.559], [7.704, 3.52, 18.39]]}, "structure_after_r2SCAN": {"cell_angstrom": [10.5, 10.5, 29.0], "elements": "O O Si Si O O O O O Si O O O Si Si Si O O Si O Si O O Si O Si O Si O O O O O O O Si Si O Si O Si Si Si O O O Si Si O Si O O O O Si O O Si O O O O O O Si O O O O O Si O Hf O O O O Hf Hf Hf O O O O O Hf O Hf O Hf O O O O Hf Hf O O Hf O O O Hf Hf Hf O O O O Hf O O Hf O O Hf Hf O O O O O O O O Hf O Hf O O O O Hf O O O Hf Hf O Hf O O Hf O Zr O Zr O O O O O O O O Zr O Zr O O O O O Al Zr Al Zr", "tags": "01011100010100111110101100111011011000000010000101000001101110110101001122121222111121212111222212121112122211222112112212211112111212212221121211111111111111111111111", "positions_angstrom": [[4.548, 9.423, 6.346], [9.879, 3.562, 9.345], [1.286, 8.733, 8.955], [0.775, 2.825, 9.697], [0.645, 1.737, 13.707], [3.651, 0.501, 10.554], [8.358, 1.677, 8.517], [8.595, 7.397, 7.81], [8.01, 4.345, 7.622], [4.522, 6.759, 10.281], [7.079, 8.586, 5.857], [0.832, 1.986, 11.075], [4.397, 6.359, 8.733], [4.321, 5.8, 7.237], [2.972, 6.809, 18.804], [0.617, 2.767, 12.49], [9.058, 8.442, 10.406], [5.057, 7.339, 15.213], [5.545, 8.657, 16.014], [0.946, 1.65, 8.499], [9.33, 7.27, 9.284], [2.76, 8.645, 8.268], [5.972, 1.211, 9.747], [5.726, 3.444, 12.042], [8.089, 6.135, 5.63], [7.242, 4.876, 6.277], [7.432, 6.62, 15.995], [4.437, 1.734, 9.838], [1.803, 0.053, 15.723], [6.336, 0.711, 5.375], [4.015, 8.281, 10.557], [3.676, 5.63, 11.089], [6.229, 2.314, 7.414], [3.773, 1.568, 17.556], [9.739, 3.579, 12.439], [0.662, 1.818, 6.888], [0.393, 9.435, 6.281], [3.767, 2.085, 8.348], [6.037, 2.273, 5.816], [2.039, 2.406, 6.312], [8.977, 3.139, 8.086], [6.831, 1.205, 8.414], [3.071, 9.544, 10.931], [0.237, 0.528, 5.982], [6.647, 10.227, 7.794], [4.456, 2.57, 5.676], [3.451, 2.866, 6.931], [8.839, 8.336, 12.049], [1.895, 8.942, 5.839], [2.177, 5.058, 11.369], [9.952, 2.892, 6.803], [6.951, 3.549, 5.305], [3.434, 4.455, 7.213], [9.718, 8.455, 5.687], [8.378, 7.651, 6.222], [4.653, 2.985, 10.856], [1.732, 4.154, 10.051], [3.227, 8.516, 6.694], [7.944, 9.594, 12.53], [1.434, 6.373, 11.936], [1.885, 8.194, 14.496], [3.613, 6.975, 6.366], [6.593, 2.173, 12.655], [6.082, 6.722, 10.644], [6.135, 9.835, 6.296], [8.586, 5.968, 9.95], [0.512, 7.299, 9.132], [5.112, 9.742, 13.536], [0.296, 9.447, 7.894], [5.799, 5.492, 6.671], [7.433, 5.968, 11.119], [1.559, 9.48, 10.315], [1.683, -0.199, 21.775], [5.518, 8.555, 21.296], [10.309, 6.696, 15.707], [0.315, -0.196, 23.248], [1.539, 6.682, 19.55], [9.52, 1.55, 22.875], [1.682, 6.801, 21.774], [9.52, 8.549, 22.878], [9.789, 3.615, 15.295], [9.325, 3.332, 19.455], [4.18, 6.801, 19.909], [1.284, 1.56, 17.672], [5.563, 6.804, 23.254], [0.309, 8.571, 15.663], [8.375, -0.2, 23.303], [5.208, 5.041, 19.26], [2.795, 1.551, 21.491], [2.699, 3.392, 17.682], [4.032, -0.158, 19.285], [1.931, 3.013, 15.74], [0.316, 6.803, 23.248], [8.375, 3.301, 23.302], [4.267, 8.549, 22.879], [6.932, 6.801, 21.78], [6.691, 6.743, 19.59], [0.268, 5.056, 21.29], [0.353, 1.682, 15.738], [8.043, 1.551, 21.491], [3.445, 5.455, 18.031], [6.947, 4.459, 11.537], [10.496, 5.041, 19.183], [1.682, 3.301, 21.774], [5.159, 8.672, 19.311], [8.374, 6.8, 23.304], [5.563, -0.198, 23.252], [8.044, 5.052, 21.49], [1.327, -0.189, 19.594], [5.241, 1.492, 19.07], [8.046, 8.55, 21.492], [5.564, 3.302, 23.254], [4.267, 5.05, 22.88], [6.35, 4.876, 17.557], [1.452, 3.366, 19.578], [4.268, 1.549, 22.88], [10.286, 8.789, 19.136], [9.512, 6.875, 19.25], [0.268, 8.555, 21.291], [5.517, 5.055, 21.296], [0.957, 4.705, 17.434], [0.315, 3.302, 23.246], [3.122, 3.302, 23.302], [6.044, 8.235, 17.54], [6.797, 9.667, 15.576], [10.514, 1.635, 19.206], [6.659, 3.345, 19.652], [6.932, -0.2, 21.78], [6.505, 10.236, 19.63], [8.788, 8.655, 17.548], [9.3, 1.921, 17.289], [3.123, -0.2, 23.302], [7.848, 6.891, 17.861], [0.268, 1.556, 21.289], [2.796, 8.551, 21.488], [9.264, 0.048, 19.029], [9.519, 5.05, 22.876], [6.931, 3.301, 21.78], [5.516, 1.556, 21.296], [5.863, 5.498, 15.572], [0.96, 8.814, 17.517], [3.122, 6.8, 23.301], [2.62, -0.193, 17.732], [2.795, 5.051, 21.489], [3.28, 9.994, 14.341], [4.184, 3.317, 19.226], [3.372, 3.281, 14.337], [8.069, 6.894, 12.302], [3.682, 1.429, 13.994], [6.731, 1.583, 17.637], [8.975, 5.052, 17.584], [10.218, 8.384, 12.901], [4.811, 4.162, 13.158], [2.593, 9.259, 12.454], [7.098, 4.435, 14.511], [6.779, 0.207, 13.631], [7.938, 1.46, 14.842], [8.335, 3.16, 13.858], [4.218, 9.629, 16.18], [9.736, -0.168, 15.726], [4.272, 4.113, 15.917], [1.951, 3.872, 12.604], [3.312, 8.243, 18.162], [1.387, 7.884, 12.821], [8.177, 0.1, 17.016], [10.194, 5.061, 16.217], [7.837, 3.312, 18.018]]}, "run_times": ["melt and quench of 2 cells with the learned potential PET-MAD, 64 runs (167 atoms): 2,811 to 7,148 s each on 4 vCPUs (AMD EPYC, Intel Xeon).", "r²SCAN relaxation, 128 runs (167 atoms): 130 to 963 s each on 16 vCPUs (AMD EPYC, Intel Xeon).", "HSE06 single point, 4 runs (167 atoms): 444 to 1,041 s each on 16 vCPUs (AMD EPYC, Intel Xeon)."]}